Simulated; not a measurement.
{"formula": "CmCl3", "space_group": "P6_3/m", "property": "magnetic ground state among collinear orders", "method": {"name": "r²SCAN", "program": "dft", "known_error": "On compounds of Ce, Yb and the actinides in our tests, it told rightly whether a magnet has a net moment or is an antiferromagnet in 29 of 41, and gave moments to 30 of 43 that have no magnetic order."}, "notes": ["The moments are spins alone, and a site's is that within a sphere whose radius is about 0.4 of its atom's shortest bond.", "The values with spin–orbit coupling rest on a further run, with no atom moved and the spins started along c. All the others leave it out.", "Nearly all the compounds of Cm from which the hull is built are copies of like elements' compounds, so a missing competing phase is likelier than usual.", "The gap of a halide in r²SCAN is typically 25 to 35% too narrow, by our tests.", "With spin–orbit coupling a gap in r²SCAN is usually too narrow, so it needn't be nearer the real one than the gap without."], "caution": "Some of these results are doubtful; see the notes after them.", "values": {"magnetic_order": "antiferromagnetic", "kind_of_order_is_decided_in_this_method": true, "net_moment_μB_per_formula_unit": 0.0, "site_moments_μB": {"Cm": [6.77, -6.77]}, "with_spin_orbit": {"sizes_of_spin_moments_μB": {"Cm": 6.61}}, "without_it_on_the_same_k_points": {"sizes_of_spin_moments_μB": {"Cm": 6.77}}, "list_of_orders": [{"order": "the ground state's order (spins opposed in all of the Cm–Cm pairs at 4.20 Å, half at 4.78 Å and none at 7.45 Å)", "energy_meV_per_magnetic_atom": -0.8}, {"order": "spins opposed in all of the Cm–Cm pairs at 4.20 Å, half at 4.78 Å and 2/3 at 7.45 Å", "energy_meV_per_magnetic_atom": -0.8}, {"order": "parallel spins", "energy_meV_per_magnetic_atom": 0}, {"order": "spins opposed in none of the Cm–Cm pairs at 4.20 Å, 1/3 at 4.78 Å and 2/3 at 7.45 Å", "energy_meV_per_magnetic_atom": 1.0}]}, "structure": {"cell": {"a": 7.446, "c": 4.196}, "sites": [["Cm", "2c", "1/3", "2/3", 0.25], ["Cl", "6h", 0.3902, 0.0869, 0.25]], "relaxed_in": "r²SCAN", "starting_structure": "a measured one from the Crystallography Open Database"}, "ground_state": {"method": "r²SCAN", "program": "dft", "energy_above_hull_meV_per_atom": 0}, "notes_on_the_results": {"notes": ["By their coarse meshes of k-points, the list's energies can be several meV off.", "Spins are opposed in all of the Cm–Cm pairs at 4.20 Å and in half at 4.78 Å. The spins form (001) layers 2.1 Å apart, two up and two down.", "This is the lowest state found from six collinear starts. The list's distances and energies, per Cm, are from rougher runs with fewer k-points, on the structure relaxed from parallel spins. With the full k-points, and relaxed only where that promised a gain, this state lies 0.8 meV per Cm below parallel spins. Relaxing this order promised next to no gain, so its structure is the one to which the parallel start relaxed. The list leaves out further states, from +1.9 up."]}}